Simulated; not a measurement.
{"formula": "KSb5S8", "space_group": "Pc", "property": "the gap in a hybrid made for molecules, with unscreened exchange at long range", "method": {"name": "a long-range corrected hybrid, starting from the crystal as relaxed in r²SCAN+rVV10", "program": "dft", "settings": {"hybrid": "LC-wPBE"}, "run_in": "LC-ωPBE", "as_run": ["The DFT code calculated the crystal as relaxed in r²SCAN+rVV10, with no atom moved, in LC-ωPBE, which has no exact exchange at short range and 100% at long range, on PBE."], "in_general": "CAM-B3LYP (Yanai et al., 2004) and LC-ωPBE (Vydrov and Scuseria, 2006) lack a crystal's screening. Spin–orbit coupling and zero-point motion are left out. Allowing for those, in our tests CAM-B3LYP's gaps were 1 to 3 eV too wide in semiconductors and main-group oxides, and LC-ωPBE's 4 to 5, reaching 5 and 7 with partly filled d shells. CAM-B3LYP was within about 1 eV in alkali halides and alkaline-earth fluorides. The DFT code gives the levels and the moments. Our own scripts find the band edges, taking levels between the k-mesh's points from a like hybrid of shorter range."}, "notes": ["The DFT code calculated the crystal as relaxed in r²SCAN+rVV10, with no atom moved, in LC-ωPBE, which has no exact exchange at short range and 100% at long range, on PBE."], "structure": {"cell": {"a": 8.183, "b": 19.437, "c": 12.074, "beta": 131.16}, "sites": [["K", "2a", 0, 0.0507, 0], ["K", "2a", 0.0763, 0.441, 0.2703], ["Sb", "2a", 0.0549, 0.1294, 0.734], ["Sb", "2a", 0.2591, 0.2606, 0.2551], ["Sb", "2a", 0.2812, 0.2274, 0.5612], ["Sb", "2a", 0.4449, 0.3709, 0.0579], ["Sb", "2a", 0.4847, 0.0457, 0.4684], ["Sb", "2a", 0.5005, 0.4574, 0.7193], ["Sb", "2a", 0.6723, 0.1505, 0.2956], ["Sb", "2a", 0.68, 0.214, 0.0029], ["Sb", "2a", 0.8725, 0.2888, 0.8129], ["Sb", "2a", 0.9149, 0.3519, 0.5328], ["S", "2a", 0.0357, 0.1587, 0.2137], ["S", "2a", 0.0596, 0.4011, 0.8543], ["S", "2a", 0.077, 0.1105, 0.5429], ["S", "2a", 0.0961, 0.4606, 0.5517], ["S", "2a", 0.2483, 0.2781, 0.7317], ["S", "2a", 0.2973, 0.2243, 0.0818], ["S", "2a", 0.413, 0.0817, 0.9563], ["S", "2a", 0.4718, 0.4033, 0.2644], ["S", "2a", 0.513, 0.3423, 0.6034], ["S", "2a", 0.5118, 0.0355, 0.2797], ["S", "2a", 0.5509, 0.4927, 0.0547], ["S", "2a", 0.6286, 0.1972, 0.4648], ["S", "2a", 0.6517, 0.1661, 0.8058], ["S", "2a", 0.8562, 0.323, 0.0057], ["S", "2a", 0.8681, 0.0172, 0.6853], ["S", "2a", 0.914, 0.2936, 0.3518]], "relaxed_in": "r²SCAN+rVV10", "starting_structure": "a calculated one from the Materials Project"}, "values": {"band_gap_by_LC-ωPBE_in_eV": 6.54}, "notes_on_the_results": {"notes": ["Band gap (LC-ωPBE): 6.54 eV, indirect, from a point near k = (0.26, 0, 0.16) to a point near k = (0.17, 0.03, 0.15). At their nearest, the two edges' k-points lie 0.09 Å⁻¹ apart. The least direct gap is 6.55 eV, at a point near k = (0.23, 0.06, 0.14). r²SCAN+rVV10's own gap is 1.77 eV, and its least direct gap is 1.79 eV. Here k is in the reciprocal axes of the conventional cell."]}, "run_times": {"this_calculation": ["LC-ωPBE single point (56 atoms, 4 k-points): 6.8 min on 32 vCPUs (Intel Xeon).", "The DFT code, double-range-separated hybrid single point with band energies (56 atoms, 4 k-points, bands at 9 k-points): 28 min on 32 vCPUs (AMD EPYC).", "Together these used 19 vCPU-hours."]}}